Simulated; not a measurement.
{"formula": "Cs2NaInBi2", "space_group": "Ibam", "property": "effective masses", "method": {"name": "r²SCAN+rVV10 without spin–orbit coupling or phonons, as the bare bands' conductivity masses, averaged over each edge's carriers at 300 K", "program": "The DFT code and BoltzTraP2 26.3.1", "known_error": "In our tests on two lead chalcogenides, of whose gaps spin–orbit coupling takes much, masses without it were about four times the measured ones or more."}, "notes": ["A carrier's mass is the harmonic mean over directions.", "The distance to the next band is the least at one k-point, among the states within 0.1 eV of the edge.", "Coordinates of k are in the reciprocal axes of the conventional cell.", "The remaining notes are on the crystal's structure and ground state.", "The ground state's two gaps alone don't show whether spin–orbit coupling has inverted the bands.", "Without spin–orbit coupling, the gap in r²SCAN+rVV10 of a compound of Pb, Bi or Po can be far wider than the real one, as it is in PbTe and Bi₂Te₃.", "With spin–orbit coupling a gap in r²SCAN+rVV10 is usually too narrow, unless the bands are inverted, so it needn't be nearer the real one than the gap without."], "caution": "Some of these results are doubtful; see the notes after them.", "values": {"electron_mass_mₑ": 0.12, "electron_masses_by_direction_mₑ": {"along c": 0.1, "along a": 0.11, "along b": 0.17}, "electron_density_of_states_mass_mₑ": 0.12, "effective_density_of_conduction_states_at_300_K_per_cm3": 1e+18, "conduction_bottom_at": "Γ", "distance_to_the_next_conduction_band_eV": 0.12, "hole_mass_mₑ": 0.67, "hole_masses_by_direction_mₑ": {"along a": 0.32, "along c": 0.98, "along b": 3.4}, "hole_density_of_states_mass_mₑ": 0.96, "effective_density_of_valence_states_at_300_K_per_cm3": 2.4e+19, "valence_top_at": "zone-boundary point k = (0, 1, 0)", "distance_to_the_next_valence_band_eV": 0.06}, "structure": {"cell": {"a": 7.504, "b": 17.389, "c": 7.456}, "sites": [["Cs", "8j", 0.2362, 0.17, 0], ["Na", "4a", 0, 0, 0.25], ["In", "4b", 0.5, 0, 0.25], ["Bi", "8j", 0.2207, 0.4041, 0]], "relaxed_in": "r²SCAN+rVV10", "starting_structure": "a calculated one from the Alexandria database"}, "ground_state": {"method": "r²SCAN+rVV10", "program": "dft", "energy_above_hull_meV_per_atom": 0, "magnetic_order": "none"}, "notes_on_the_results": {"notes": ["Spin–orbit coupling, which is left out, takes much of HSE06's gap, so the real masses may be far from these, and even several times lighter.", "Spin–orbit coupling may invert these bands, which would make these masses false."]}, "run_times": {"this_property": ["r²SCAN+rVV10 single point with band energies, 6 runs (12 atoms, 48 k-points): from 8 s (bands at 26 k-points) to 47 s (bands at 320 k-points) on 16 vCPUs (Intel Xeon), summing to 3.3 min.", "BoltzTraP2, band interpolation and Boltzmann transport (12 atoms, 5 bands, 646 irreducible k-points): 13 s on 4 vCPUs (Intel Xeon).", "Together these used 53 vCPU-minutes."]}}